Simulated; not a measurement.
{"defect": "a vacancy of Ge", "place": "6.2 Å into the Si₀.₅Ge₀.₅ from interface 2, strained Si₀.₅Ge₀.₅(001) under SiO₂", "stack": "SiO₂ on strained Si₀.₅Ge₀.₅(001)", "series": ["the Ge vacancy in a stack of SiO₂ on strained Si₀.₅Ge₀.₅(001), by its depth at interface 2, strained Si₀.₅Ge₀.₅(001) under SiO₂"], "model": "The clean cell has 208 atoms and is 10.9 × 10.9 Å in the plane. It repeats 18 Å of Si₀.₅Ge₀.₅ and 12 Å of amorphous SiO₂, with no vacuum. In the plane the Si₀.₅Ge₀.₅ has r²SCAN's lattice constant of Si (a = 5.444 Å). The alloy is ordered, but its atoms that bond to the film's anions are all Si, and so are those that bear H. Its band edges are those of a 16-atom cell, which in r²SCAN lay within 0.06 eV (about 10% of the gap) of the mean of six random 64-atom ones. The film is one small, fully bonded network of about 2.2 g/cm³, which stands in for the glass. The channel's atoms with one, two and three bonds to O number 2, 5 and 2 at interface 1, and 2, 5 and 0 at interface 2. The cell has the bonds of a model of SiO₂ on Si(001). That is one of 48 networks that were annealed by switching bonds under a model of springs, with six H atoms on chosen sorts of site. The learned potential PET-MAD relaxed the lowest, and r²SCAN chose among eight for a low energy, a clean gap, a small field in the channel and a usual density. The cell was aged until 47 anneals and pushes with PET-MAD proposed nothing that r²SCAN put 0.01 eV lower. r²SCAN then relaxed its atoms and its period. A real interface has many local structures, and this is only one. The disorder of so small a cell leaves a built-in field of about 0.5 V/nm in the film, in HSE06, which shifts its levels with depth.", "method": "Plane-wave PAW DFT in our DFT code, with waves that fade out about a cutoff of 510 eV and end at 561, the one k-point (¼, ¼, ¼) and 0.01 eV of Gaussian smearing. The meta-GGA r²SCAN and the screened hybrid HSE06 each relaxed all the atoms, at a fixed lattice. The learned potential PET-MAD, which knows no charge, relaxed 66 starts near this site and proposed 22 forms. Rough neutral single points, and then the relaxed states' orbitals, suggested which charges could be stable with the Fermi level between about -0.2 and 1.1 eV on HSE06's scale below. No charge past ±4 was tried, nor past ±2 in a cell that differs from the clean one only by an O atom or an added H. r²SCAN relaxed the likeliest forms, and some that were built by rule, with the charge +2, +1, 0, −1, −2, −3 or −4. In each charge that it held, it also relaxed any new form among the lowest two that another learned potential found from those forms and 32 or more distortions. That search had two rounds, whose starts and forms are counted together, repeats included. The second had more and other distortions, and handed up to twice as many forms to r²SCAN. HSE06 relaxed the lowest of them and further starts, with the charge +2, +1, 0, −1, −2, −3 or −4. Each charge's lowest state was then solved again, in every functional, with a free spin and a search for lower electronic states. A charge counts only if it stays at the defect. Its periodic images are removed by this study's own solution of Komsa and Pasquarello's model, with a Gaussian charge and a fitted dipole between layers of calculated permittivity, lined up at the far atoms. As a check, HSE06 relaxed each state again in a cell of twice the area, without that search. A layer's band edges are calculated apart, in the same functional on a k-mesh, and lined up by the potential at its inner atoms. They are the bulk material's, and lack a thin layer's confinement, though a monolayer's are those of the lone sheet. A crystal's have r²SCAN's shift from spin–orbit coupling, which nothing else has, and a glass's lie in the tails of its bands. No energy has vibrations or temperature.", "known_errors": "Against 10 measured levels of dangling bonds at Si and SiC under SiO₂, HSE06 was 0.58 eV off on average (28% of the gap). That failed our check, as it did no better between like cases than predicting no change. On Si its +1/0 levels were on average 0.31 eV too low (28%), and its 0/−1 levels 0.13 eV too high (12%). On SiC those of a C adatom over a second-layer C, which may not be the measured centre, were 2.01 eV too high (62%). Against 46 measured levels of main-group defects in bulk crystals, placed in the middle of such stacks' channels, HSE06 gave a value for 43, and was 0.13 eV off on average (7% of the gap). That missed our marks, but beat predicting no change between like cases. Against 24 measured levels of transition metals placed likewise, HSE06 was 0.18 eV off on average (13% of the gap). That passed our check. Against 9 measured levels in insulators, which are less surely assigned, HSE06 gave a value for 7, and was 0.54 eV off on average (8% of the insulator's calculated gap), mostly too low. That missed our marks, but beat predicting no change between like cases. Against 36 measured valence offsets at insulators, HSE06 was 0.73 eV off on average (36% of their size), mostly too low. That missed our marks, but beat predicting no change between like cases. HSE06's isotropic hyperfine couplings were a median of 22% from 9 measured ones. That missed our marks, but beat predicting no change between like cases. This stack's HSE06 barrier for electrons from Si₀.₅Ge₀.₅ into amorphous SiO₂, as a mean over its interfaces, is 0.70 eV (23%) under one laboratory's measurement. A 4×4 k-mesh moved r²SCAN's formation energies of seven defects by up to 0.03 eV (about 1%) in a stack on Si that is 12 Å wide, and a Si vacancy's by 0.18 eV (about 5%) in one of 11 Å. The search for forms had one round unless the method says two, and it can miss a lower one, above all in a glass. After one round, a harder search put some charge over 0.1 eV lower in r²SCAN in 18 of 70 random defects, by 0.55 eV on average (19% of those formation energies) and up to 1.3. After two, a third round did so in 8 of 50 others, by 0.47 eV on average (23% of those formation energies) and up to 1.0. A state with fewer than two unpaired electrons had our DFT code's light search for lower electronic states, and its standard one lowered none of 180 such states. In 139 defects, VASP's r²SCAN levels on the same structures differed by 0.02 eV on average (0.8% of the first layer's HSE06 gap).", "notes": ["In r²SCAN charge −3 lies 0.22 eV lower, by its relaxation alone, once the defect has moved to a site nearby, which isn't counted here.", "In r²SCAN charge −4 lies 0.45 eV lower, by its relaxation alone, once the defect has moved to a site nearby, which isn't counted here.", "A cell of twice the area moves HSE06's energy of charge +1 by +0.19 eV, −1 by +0.17 eV and −2 by +0.23 eV, so the values aren't converged to better than that.", "At a level outside the gap of Si₀.₅Ge₀.₅, one of the two charges would in time give its carrier to those bands. It stays at the defect here, since this thin cell's gap is wider or its own atoms hold it."], "conventions": "Edges, levels and orbitals count from each functional's own valence edge of Si₀.₅Ge₀.₅, where that layer comes nearest to the defect. A formation energy has the Fermi level there, and exchanges atoms with Ge. A solid element has its r²SCAN structure, a dense k-mesh, and no spin unless it's Cr, Mn, Fe, Co or Ni. Atoms keep their numbers in the clean stack. The near atoms' places count from the defect's centre, with z across the layers. Each is at its periodic image nearest that, so a bond may cross the cell's edge. An IAO charge is an atom's charge in our DFT code's intrinsic atomic orbitals. A distortion includes any shift of whole layers against each other, which so small a cell can exaggerate.", "the_site_in_the_clean_stack_in_HSE06": {"atoms": [{"atom": "Ge35", "bonds_angstrom": ["Si 2.380", "Si 2.390", "Ge 2.414", "Ge 2.425"], "bond_angles_degrees": [107.2, 107.6, 108.1, 108.7, 111.3, 113.8], "iao_charge": -0.05}], "distances_between_its_neighbours_angstrom": [3.87, 3.88, 3.88, 3.93, 3.97, 4.0]}, "band_edges_eV": {"HSE06": {"Si₀.₅Ge₀.₅": {"valence": 0.0, "conduction": 0.74}, "amorphous SiO₂": {"valence": -4.69, "conduction": 2.78}}, "HISS": {"Si₀.₅Ge₀.₅": {"valence": 0.0, "conduction": 0.98}, "amorphous SiO₂": {"valence": -5.23, "conduction": 3.31}}, "TASK": {"Si₀.₅Ge₀.₅": {"valence": 0.0, "conduction": 0.72}, "amorphous SiO₂": {"valence": -4.45, "conduction": 4.05}}, "r²SCAN": {"Si₀.₅Ge₀.₅": {"valence": 0.0, "conduction": 0.42}, "amorphous SiO₂": {"valence": -4.06, "conduction": 2.3}}, "G₀W₀ from HSE06, in the bulk crystal, on HSE06's scale, with no like correction to the defect's levels": {"known_error": "G₀W₀'s edges aren't shown to be better than the hybrids'. It has no vertex terms or vibrations, its gap of Si is 1.41 eV, or 26% over the 1.12 measured at room temperature, and a start from r²SCAN made seven crystals' gaps 6 to 15% narrower.", "Si₀.₅Ge₀.₅": {"valence": -0.55, "conduction": 0.43}}}, "lowest held charges as the Fermi level rises through the gap of Si₀.₅Ge₀.₅": {"HSE06": ["0", "−1", "−2"], "HISS": ["0", "−1", "−2"], "TASK": ["0", "−1", "−2"], "r²SCAN": ["−1", "−2"]}, "charge_transition_levels": [{"charges": "+1/0", "eV": {"HSE06": -0.31, "HISS": -0.05, "TASK": -0.47, "r²SCAN": -0.39}, "against Si₀.₅Ge₀.₅": {"under the valence edge": ["HSE06", "HISS", "TASK", "r²SCAN"]}, "in_HSE06": {"both_charges_can_be_the_lowest": true, "from the edges of Si₀.₅Ge₀.₅, eV": {"over_valence": -0.31, "under_conduction": 1.05}, "from the edges of amorphous SiO₂, eV": {"over_valence": 4.38, "under_conduction": 3.09}, "at the fixed atoms of charge +1": {"vertical_level_eV": -0.02, "relaxation_energy_eV": 0.29}, "eV in a cell of twice the area": -0.48}}, {"charges": "0/−1", "eV": {"HSE06": 0.19, "HISS": 0.38, "TASK": 0.08, "r²SCAN": -0.02}, "against Si₀.₅Ge₀.₅": {"in the gap": ["HSE06", "HISS", "TASK"], "under the valence edge": ["r²SCAN"]}, "in_HSE06": {"both_charges_can_be_the_lowest": true, "from the edges of Si₀.₅Ge₀.₅, eV": {"over_valence": 0.19, "under_conduction": 0.55}, "from the edges of amorphous SiO₂, eV": {"over_valence": 4.88, "under_conduction": 2.59}, "at the fixed atoms of charge 0": {"vertical_level_eV": 0.36, "relaxation_energy_eV": 0.17}, "at the fixed atoms of charge −1": {"vertical_level_eV": 0.02, "relaxation_energy_eV": 0.17}, "eV in a cell of twice the area": 0.34}}, {"charges": "−1/−2", "eV": {"HSE06": 0.43, "HISS": 0.7, "TASK": 0.33, "r²SCAN": 0.29}, "against Si₀.₅Ge₀.₅": {"in the gap": ["HSE06", "HISS", "TASK", "r²SCAN"]}, "in_HSE06": {"both_charges_can_be_the_lowest": true, "mass_weighted_distortion_angstrom_root_u": 9.4, "note": "The two charges differ in their bonds, so the distortion and any relaxation energy include that rebonding, which may have a barrier.", "from the edges of Si₀.₅Ge₀.₅, eV": {"over_valence": 0.43, "under_conduction": 0.3}, "from the edges of amorphous SiO₂, eV": {"over_valence": 5.13, "under_conduction": 2.35}, "at the fixed atoms of charge −1": {"vertical_level_eV": 0.77, "relaxation_energy_eV": 0.34}, "at the fixed atoms of charge −2": {"vertical_level_eV": 0.16, "relaxation_energy_eV": 0.27}, "eV in a cell of twice the area": 0.49}}, {"charges": "−2/−3", "eV": {"HSE06": 1.25, "HISS": 1.54, "TASK": 1.32, "r²SCAN": 0.98}, "against Si₀.₅Ge₀.₅": {"over the conduction edge": ["HSE06", "HISS", "TASK", "r²SCAN"]}, "in_HSE06": {"both_charges_can_be_the_lowest": true, "mass_weighted_distortion_angstrom_root_u": 8.1, "note": "The two charges differ in their bonds, so the distortion and any relaxation energy include that rebonding, which may have a barrier.", "from the edges of Si₀.₅Ge₀.₅, eV": {"over_valence": 1.25, "under_conduction": -0.52}, "from the edges of amorphous SiO₂, eV": {"over_valence": 5.95, "under_conduction": 1.53}, "at the fixed atoms of charge −2": {"vertical_level_eV": 1.39, "relaxation_energy_eV": 0.13}, "at the fixed atoms of charge −3": {"vertical_level_eV": 0.97, "relaxation_energy_eV": 0.28}, "eV in a cell of twice the area": 1.1}}], "U = E(q+1) + E(q−1) − 2E(q), in eV, by q": {"0": {"HSE06": 0.5, "HISS": 0.43, "TASK": 0.55, "r²SCAN": 0.37}, "−1": {"HSE06": 0.25, "HISS": 0.32, "TASK": 0.25, "r²SCAN": 0.31}, "−2": {"HSE06": 0.82, "HISS": 0.83, "TASK": 0.99, "r²SCAN": 0.69}, "−3": {"r²SCAN": 0.1}}, "charge_states": [{"charge": "+1", "formation_energy_eV": {"HSE06": 3.62, "HISS": 4.01, "r²SCAN": 3.57}, "in_HSE06": {"net_spin_moment_mu_B": 1, "atoms": [{"atom": "Si44", "bonds_angstrom": {"Si49": 2.36, "Si34": 2.383, "Ge52": 2.481}, "bond_angles_degrees": [100.3, 102.6, 109.8], "iao_charge": 0.05, "iao_charge_in_the_clean_stack": 0.05}, {"atom": "Si28", "bonds_angstrom": {"Si19": 2.327, "Si36": 2.348, "Ge20": 2.399}, "bond_angles_degrees": [108.8, 111.1, 113.5], "iao_charge": -0.02, "iao_charge_in_the_clean_stack": 0.05}, {"atom": "Ge27", "bonds_angstrom": {"Si38": 2.443, "Si17": 2.496, "Ge24": 2.546}, "bond_angles_degrees": [93.2, 98.9, 104.8], "iao_charge": -0.08, "iao_charge_in_the_clean_stack": -0.04}, {"atom": "Ge43", "bonds_angstrom": {"Si40": 2.384, "Si51": 2.391, "Ge56": 2.401}, "bond_angles_degrees": [109.8, 110.3, 111.2], "iao_charge": 0.04, "iao_charge_in_the_clean_stack": -0.04}], "distances_across_the_defect_angstrom": {"Si44–Ge27": 2.94, "Ge27–Ge43": 3.49, "Si28–Ge27": 3.57, "Si44–Ge43": 3.68, "Si44–Si28": 3.9, "Si28–Ge43": 4.08}, "largest_move_of_a_host_atom_angstrom": {"within 5 Å": 0.6, "beyond": 0.37}, "hirshfeld_spins": {"Si28": 0.47}, "hyperfine_couplings_MHz": [{"atom": "Si28", "isotope": "Si-29", "isotropic": -285.5, "principal_values": [-404.9, -226.0, -225.7]}, {"atom": "Si38", "isotope": "Si-29", "isotropic": -60.9, "principal_values": [-70.7, -56.4, -55.6]}, {"atom": "Ge27", "isotope": "Ge-73", "isotropic": -35.1, "principal_values": [-37.0, -35.2, -33.3]}, {"atom": "Ge15", "isotope": "Ge-73", "isotropic": -15.2, "principal_values": [-19.7, -13.2, -12.8]}], "localised_orbitals": [{"eV": -0.89, "spin": "up", "filling": 1.0, "share_on_the_near_atoms": 0.38, "largest_shares": {"Si28": 0.15, "Si38": 0.03, "Ge27": 0.03, "Si44": 0.03}}, {"eV": -0.01, "spin": "down", "filling": 0.0, "share_on_the_near_atoms": 0.59, "largest_shares": {"Ge43": 0.22, "Ge27": 0.1, "Si17": 0.06, "Si51": 0.04}}, {"eV": 0.01, "spin": "up", "filling": 0.0, "share_on_the_near_atoms": 0.6, "largest_shares": {"Ge43": 0.24, "Ge27": 0.09, "Si17": 0.06, "Si51": 0.04}}, {"eV": 0.32, "spin": "down", "filling": 0.0, "share_on_the_near_atoms": 0.64, "largest_shares": {"Si28": 0.24, "Si44": 0.12, "Ge27": 0.06, "Ge24": 0.05}}], "included_correction_for_periodic_images_eV": 0.01, "near_atoms_angstrom": {"Ge27": [-1.03, -1.25, -0.93], "Si44": [1.0, -1.41, 1.19], "Ge43": [-1.49, 1.3, 1.43], "Si28": [1.33, 1.37, -1.52], "Ge24": [-2.5, 0.0, -2.58], "Ge52": [2.45, -0.04, 2.67], "Si36": [2.59, 2.68, -0.03], "Si34": [2.58, -2.71, -0.02], "Si17": [0.03, -2.64, -2.71], "Si38": [-2.72, -2.7, 0.07], "Si51": [-0.06, 2.67, 2.77], "Si40": [-2.83, 2.67, 0.01], "Si49": [-0.08, -2.76, 2.8], "Si19": [-0.02, 2.77, -2.79], "Ge20": [2.67, -0.04, -2.92], "Ge56": [-2.85, -0.11, 2.82], "Si42": [1.27, 4.02, 1.38]}}, "change of HSE06's formation energy in a cell of twice the area, eV": 0.19, "higher_forms_without_the_electronic_search": {"HSE06": [{"eV_higher": 0.13, "net_spin_moment_mu_B": 1}]}}, {"charge": "0", "formation_energy_eV": {"HSE06": 3.31, "HISS": 3.96, "r²SCAN": 3.18}, "in_HSE06": {"net_spin_moment_mu_B": 0, "atoms": [{"atom": "Si44", "bonds_angstrom": {"Si49": 2.342, "Ge52": 2.395, "Si34": 2.464}, "bond_angles_degrees": [103.4, 103.8, 105.9], "iao_charge": 0.0, "iao_charge_in_the_clean_stack": 0.05}, {"atom": "Si28", "bonds_angstrom": {"Si19": 2.36, "Ge20": 2.422, "Si36": 2.527}, "bond_angles_degrees": [99.9, 103.7, 108.7], "iao_charge": 0.04, "iao_charge_in_the_clean_stack": 0.05}, {"atom": "Ge27", "bonds_angstrom": {"Si17": 2.427, "Ge24": 2.437, "Si38": 2.615}, "bond_angles_degrees": [96.3, 99.5, 102.8], "iao_charge": -0.05, "iao_charge_in_the_clean_stack": -0.04}, {"atom": "Ge43", "bonds_angstrom": {"Si51": 2.404, "Ge56": 2.426, "Si40": 2.525}, "bond_angles_degrees": [98.6, 100.9, 105.0], "iao_charge": -0.1, "iao_charge_in_the_clean_stack": -0.04}], "distances_across_the_defect_angstrom": {"Si28–Ge27": 2.82, "Si44–Ge43": 3.11, "Ge27–Ge43": 3.46, "Si44–Ge27": 3.46, "Si28–Ge43": 3.62, "Si44–Si28": 3.72}, "largest_move_of_a_host_atom_angstrom": {"within 5 Å": 0.6, "beyond": 0.14}, "localised_orbitals": [{"eV": 0.33, "spin": "both", "filling": 0.0, "share_on_the_near_atoms": 0.61, "largest_shares": {"Si28": 0.17, "Ge27": 0.15, "Si38": 0.09, "Si36": 0.06}}, {"eV": 0.67, "spin": "both", "filling": 0.0, "share_on_the_near_atoms": 0.63, "largest_shares": {"Si44": 0.2, "Ge43": 0.16, "Si40": 0.08, "Si34": 0.06}}], "included_correction_for_periodic_images_eV": 0.0, "near_atoms_angstrom": {"Ge27": [-0.96, -1.01, -1.37], "Si28": [0.99, 1.03, -1.52], "Ge43": [-1.14, 1.04, 1.41], "Si44": [1.03, -1.18, 1.46], "Si36": [2.41, 2.5, -0.03], "Si34": [2.47, -2.59, 0.04], "Si38": [-2.58, -2.54, 0.0], "Si40": [-2.7, 2.52, 0.09], "Ge52": [2.59, 0.0, 2.85], "Ge24": [-2.67, 0.01, -2.77], "Si19": [-0.12, 2.68, -2.79], "Si51": [-0.06, 2.66, 2.82], "Si17": [0.02, -2.67, -2.84], "Ge20": [2.6, -0.08, -2.93], "Si49": [-0.04, -2.72, 2.87], "Ge56": [-2.79, -0.04, 2.83], "Si42": [1.24, 3.98, 1.39]}}, "change of HSE06's formation energy in a cell of twice the area, eV": 0.02, "higher_forms_without_the_electronic_search": {"HSE06": [{"eV_higher": 0.16, "net_spin_moment_mu_B": 2}, {"eV_higher": 0.2, "net_spin_moment_mu_B": 0}], "r²SCAN": [{"eV_higher": 0.09, "net_spin_moment_mu_B": 2}, {"eV_higher": 0.22, "net_spin_moment_mu_B": 0}]}}, {"charge": "−1", "formation_energy_eV": {"HSE06": 3.5, "HISS": 4.35, "r²SCAN": 3.15}, "in_HSE06": {"net_spin_moment_mu_B": 1, "atoms": [{"atom": "Si44", "bonds_angstrom": {"Si49": 2.356, "Ge52": 2.408, "Si34": 2.486}, "bond_angles_degrees": [101.6, 101.9, 104.4], "iao_charge": 0.04, "iao_charge_in_the_clean_stack": 0.05}, {"atom": "Si28", "bonds_angstrom": {"Si19": 2.356, "Ge20": 2.42, "Si36": 2.44}, "bond_angles_degrees": [101.3, 105.4, 106.2], "iao_charge": -0.06, "iao_charge_in_the_clean_stack": 0.05}, {"atom": "Ge27", "bonds_angstrom": {"Si17": 2.437, "Ge24": 2.458, "Si38": 2.545}, "bond_angles_degrees": [95.4, 98.1, 99.5], "iao_charge": -0.17, "iao_charge_in_the_clean_stack": -0.04}, {"atom": "Ge43", "bonds_angstrom": {"Si51": 2.408, "Ge56": 2.437, "Si40": 2.549}, "bond_angles_degrees": [96.9, 99.8, 104.7], "iao_charge": -0.06, "iao_charge_in_the_clean_stack": -0.04}], "distances_across_the_defect_angstrom": {"Si44–Ge43": 2.97, "Si28–Ge27": 3.0, "Si44–Ge27": 3.3, "Ge27–Ge43": 3.36, "Si28–Ge43": 3.56, "Si44–Si28": 3.62}, "largest_move_of_a_host_atom_angstrom": {"within 5 Å": 0.55, "beyond": 0.11}, "hirshfeld_spins": {"Si28": 0.24, "Ge27": 0.15, "Si38": 0.09, "Si36": 0.06}, "hyperfine_couplings_MHz": [{"atom": "Si28", "isotope": "Si-29", "isotropic": -410.4, "principal_values": [-461.8, -386.3, -383.0]}, {"atom": "Ge27", "isotope": "Ge-73", "isotropic": -233.1, "principal_values": [-243.0, -230.4, -226.0]}, {"atom": "Si38", "isotope": "Si-29", "isotropic": -150.5, "principal_values": [-169.2, -142.9, -139.4]}, {"atom": "Si36", "isotope": "Si-29", "isotropic": -80.1, "principal_values": [-88.8, -78.0, -73.7]}], "localised_orbitals": [{"eV": -0.36, "spin": "up", "filling": 1.0, "share_on_the_near_atoms": 0.45, "largest_shares": {"Si28": 0.07, "Si44": 0.07, "Ge43": 0.05, "Ge27": 0.04}}, {"eV": -0.23, "spin": "down", "filling": 1.0, "share_on_the_near_atoms": 0.5, "largest_shares": {"Ge27": 0.09, "Ge43": 0.08, "Si28": 0.06, "Si17": 0.04}}, {"eV": 0.06, "spin": "up", "filling": 1.0, "share_on_the_near_atoms": 0.62, "largest_shares": {"Si28": 0.17, "Ge27": 0.16, "Si38": 0.08, "Si36": 0.05}}, {"eV": 0.75, "spin": "down", "filling": 0.0, "share_on_the_near_atoms": 0.62, "largest_shares": {"Si28": 0.19, "Ge27": 0.13, "Si38": 0.09, "Si36": 0.05}}, {"eV": 0.98, "spin": "up", "filling": 0.0, "share_on_the_near_atoms": 0.62, "largest_shares": {"Si44": 0.18, "Ge43": 0.15, "Si40": 0.08, "Si34": 0.06}}, {"eV": 0.99, "spin": "down", "filling": 0.0, "share_on_the_near_atoms": 0.62, "largest_shares": {"Si44": 0.18, "Ge43": 0.15, "Si40": 0.08, "Si34": 0.06}}], "included_correction_for_periodic_images_eV": 0.02, "near_atoms_angstrom": {"Ge27": [-0.98, -1.08, -1.23], "Ge43": [-1.09, 1.01, 1.4], "Si44": [0.97, -1.12, 1.42], "Si28": [1.07, 1.11, -1.43], "Si34": [2.45, -2.56, 0.03], "Si36": [2.46, 2.56, -0.05], "Si40": [-2.68, 2.51, 0.08], "Si38": [-2.64, -2.59, -0.03], "Ge24": [-2.65, -0.05, -2.73], "Ge52": [2.57, 0.0, 2.82], "Si19": [-0.06, 2.69, -2.77], "Si51": [-0.06, 2.66, 2.82], "Si17": [-0.04, -2.68, -2.81], "Ge20": [2.6, -0.04, -2.91], "Si49": [-0.05, -2.7, 2.84], "Ge56": [-2.78, -0.04, 2.81], "Si42": [1.26, 3.99, 1.39]}}, "change of HSE06's formation energy in a cell of twice the area, eV": 0.17, "higher_forms_without_the_electronic_search": {"HSE06": [{"eV_higher": 0.15, "net_spin_moment_mu_B": 1, "new_bonds_angstrom": {"Ge27–Si44": 2.69}}], "r²SCAN": [{"eV_higher": 0.19, "net_spin_moment_mu_B": 1, "new_bonds_angstrom": {"Ge27–Si44": 2.7}}, {"eV_higher": 1.38, "net_spin_moment_mu_B": 1, "new_bonds_angstrom": {"Ge27–Si34": 2.43, "Si28–Si34": 2.49, "Ge43–Si44": 2.63}, "broken_bonds_angstrom": {"Ge31–Si34": 2.98, "Si34–Ge45": 4.33}}]}}, {"charge": "−2", "formation_energy_eV": {"HSE06": 3.94, "HISS": 5.05, "r²SCAN": 3.44}, "in_HSE06": {"net_spin_moment_mu_B": 0, "atoms": [{"atom": "Si44", "bonds_angstrom": {"Si34": 2.561, "Ge27": 2.582, "Si28": 2.605, "Ge52": 2.676, "Ge43": 2.721}, "iao_charge": 0.15, "iao_charge_in_the_clean_stack": 0.05}, {"atom": "Si28", "bonds_angstrom": {"Si36": 2.373, "Si19": 2.402, "Ge20": 2.43, "Si44": 2.605}, "bond_angles_degrees": [99.1, 100.6, 104.5, 108.2, 110.5, 132.9], "iao_charge": -0.06, "iao_charge_in_the_clean_stack": 0.05}, {"atom": "Ge27", "bonds_angstrom": {"Si38": 2.416, "Si17": 2.418, "Ge24": 2.474, "Si44": 2.582}, "bond_angles_degrees": [98.4, 99.9, 107.2, 108.1, 109.1, 132.7], "iao_charge": -0.14, "iao_charge_in_the_clean_stack": -0.04}, {"atom": "Ge43", "bonds_angstrom": {"Si51": 2.396, "Ge56": 2.426, "Si40": 2.483, "Si44": 2.721}, "bond_angles_degrees": [97.6, 100.6, 105.5, 108.5, 108.5, 133.2], "iao_charge": -0.14, "iao_charge_in_the_clean_stack": -0.04}, {"atom": "Si49", "bonds_angstrom": {"Ge41": 2.385, "Ge59": 2.388, "Si58": 2.406}, "bond_angles_degrees": [99.1, 101.0, 103.6], "iao_charge": -0.08, "iao_charge_in_the_clean_stack": 0.05}], "distances_across_the_defect_angstrom": {"Si44–Ge27": 2.58, "Si44–Si28": 2.6, "Si44–Ge43": 2.72, "Si28–Ge27": 3.44, "Ge27–Ge43": 3.55, "Si28–Ge43": 3.57}, "new_bonds_angstrom": {"Ge27–Si44": 2.58, "Si28–Si44": 2.6, "Ge43–Si44": 2.72}, "broken_bonds_angstrom": {"Si44–Si49": 2.7}, "largest_move_of_a_host_atom_angstrom": {"within 5 Å": 1.19, "beyond": 0.51}, "localised_orbitals": [{"eV": 0.21, "spin": "both", "filling": 1.0, "share_on_the_near_atoms": 0.5, "largest_shares": {"Ge43": 0.1, "Si34": 0.06, "Si49": 0.06, "Si44": 0.05}}, {"eV": 1.42, "spin": "both", "filling": 0.0, "share_on_the_near_atoms": 0.45, "largest_shares": {"Si44": 0.1, "Ge43": 0.06, "Si34": 0.04, "Ge52": 0.04}}], "included_correction_for_periodic_images_eV": 0.1, "near_atoms_angstrom": {"Si44": [0.69, -0.75, 0.64], "Si28": [1.32, 1.03, -1.16], "Ge27": [-1.09, -1.42, -1.1], "Ge43": [-1.16, 1.09, 1.41], "Si34": [2.42, -2.52, -0.03], "Ge52": [2.37, -0.04, 2.6], "Si19": [0.02, 2.5, -2.52], "Si49": [0.02, -2.48, 2.6], "Ge24": [-2.56, -0.1, -2.6], "Si36": [2.6, 2.64, 0.03], "Si40": [-2.73, 2.55, 0.15], "Si38": [-2.75, -2.75, 0.04], "Si51": [-0.09, 2.7, 2.82], "Ge20": [2.69, -0.06, -2.85], "Si17": [-0.01, -2.78, -2.79], "Ge56": [-2.81, -0.01, 2.81], "Si42": [1.27, 4.01, 1.42], "Ge41": [-1.39, -4.05, 1.49], "Ge59": [-1.44, -1.45, 4.19], "Si58": [1.24, -3.93, 4.09]}}, "change of HSE06's formation energy in a cell of twice the area, eV": 0.23, "higher_forms_without_the_electronic_search": {"r²SCAN": [{"eV_higher": 1.24, "net_spin_moment_mu_B": 0, "new_bonds_angstrom": {"Ge27–Si44": 2.39, "Si28–Si44": 2.36, "Ge43–Si44": 2.36, "Ge43–Si49": 2.57, "Ge43–Ge52": 2.57}, "broken_bonds_angstrom": {"Si40–Ge43": 4.2, "Si44–Si49": 3.72, "Si44–Ge52": 3.71}}]}}, {"charge": "−3", "formation_energy_eV": {"HSE06": 5.19, "HISS": 6.59, "r²SCAN": 4.42}, "in_HSE06": {"net_spin_moment_mu_B": 1, "atoms": [{"atom": "Si44", "bonds_angstrom": {"Si49": 2.364, "Si34": 2.41, "Ge52": 2.437}, "bond_angles_degrees": [99.5, 101.7, 103.2], "iao_charge": -0.01, "iao_charge_in_the_clean_stack": 0.05}, {"atom": "Si28", "bonds_angstrom": {"Si19": 2.366, "Si36": 2.396, "Ge20": 2.44}, "bond_angles_degrees": [98.6, 101.3, 103.5], "iao_charge": -0.15, "iao_charge_in_the_clean_stack": 0.05}, {"atom": "Ge27", "bonds_angstrom": {"Si17": 2.475, "Ge24": 2.513, "Si38": 2.521}, "bond_angles_degrees": [92.5, 93.1, 97.9], "iao_charge": -0.18, "iao_charge_in_the_clean_stack": -0.04}, {"atom": "Ge43", "bonds_angstrom": {"Si51": 2.415, "Ge56": 2.465, "Si40": 2.471}, "bond_angles_degrees": [95.7, 99.5, 99.8], "iao_charge": -0.16, "iao_charge_in_the_clean_stack": -0.04}], "distances_across_the_defect_angstrom": {"Si28–Ge27": 2.97, "Si44–Ge27": 2.99, "Si44–Ge43": 3.13, "Ge27–Ge43": 3.17, "Si28–Ge43": 3.32, "Si44–Si28": 3.42}, "largest_move_of_a_host_atom_angstrom": {"within 5 Å": 0.65, "beyond": 0.16}, "hirshfeld_spins": {"Si44": 0.24, "Ge43": 0.12, "Si40": 0.07, "Si34": 0.05}, "hyperfine_couplings_MHz": [{"atom": "Si44", "isotope": "Si-29", "isotropic": -472.1, "principal_values": [-526.3, -446.7, -443.3]}, {"atom": "Ge43", "isotope": "Ge-73", "isotropic": -136.9, "principal_values": [-145.7, -133.4, -131.6]}, {"atom": "Si40", "isotope": "Si-29", "isotropic": -50.1, "principal_values": [-71.4, -40.0, -39.0]}, {"atom": "Si34", "isotope": "Si-29", "isotropic": -28.6, "principal_values": [-42.6, -22.2, -21.0]}], "localised_orbitals": [{"eV": 0.58, "spin": "down", "filling": 1.0, "share_on_the_near_atoms": 0.62, "largest_shares": {"Ge43": 0.12, "Si28": 0.11, "Ge27": 0.06, "Si44": 0.06}}, {"eV": 0.72, "spin": "up", "filling": 1.0, "share_on_the_near_atoms": 0.59, "largest_shares": {"Si28": 0.15, "Ge27": 0.11, "Si38": 0.08, "Si36": 0.05}}, {"eV": 0.76, "spin": "down", "filling": 1.0, "share_on_the_near_atoms": 0.6, "largest_shares": {"Si28": 0.15, "Ge27": 0.13, "Si38": 0.09, "Si36": 0.05}}, {"eV": 0.99, "spin": "up", "filling": 1.0, "share_on_the_near_atoms": 0.59, "largest_shares": {"Si44": 0.16, "Ge43": 0.11, "Si40": 0.06, "Si34": 0.04}}, {"eV": 1.61, "spin": "down", "filling": 0.0, "share_on_the_near_atoms": 0.4, "largest_shares": {"Si44": 0.12, "Ge43": 0.06, "Si40": 0.04, "Si34": 0.03}}], "included_correction_for_periodic_images_eV": 0.26, "near_atoms_angstrom": {"Ge27": [-0.93, -1.11, -1.04], "Si28": [1.05, 1.09, -1.28], "Ge43": [-1.12, 1.09, 1.23], "Si44": [1.0, -1.22, 1.24], "Si36": [2.47, 2.58, -0.06], "Si34": [2.52, -2.65, 0.03], "Ge24": [-2.59, -0.08, -2.63], "Ge52": [2.51, -0.05, 2.74], "Si38": [-2.68, -2.63, -0.04], "Si40": [-2.75, 2.57, 0.11], "Si19": [0.0, 2.67, -2.69], "Si17": [-0.06, -2.67, -2.75], "Ge20": [2.58, 0.0, -2.84], "Si51": [-0.12, 2.66, 2.77], "Ge56": [-2.75, 0.02, 2.73], "Si49": [-0.02, -2.7, 2.78], "Si42": [1.25, 3.99, 1.39]}}, "change of HSE06's formation energy in a cell of twice the area, eV": 0.07}], "HSE06's levels beyond that range, without the electronic search, eV": {"+2/+1": -0.64, "−3/−4": 1.39}, "agreement_of_the_functionals": {"formation_energies_of_one_sign": "5 of 5"}, "run_times": ["r²SCAN relaxation in our DFT code (208 atoms): 57 s on 16 vCPUs (AMD EPYC).", "search of the defect's forms with the learned potential PET-MAD, 2 runs (207 atoms): 287 to 420 s each on 16 vCPUs (AMD EPYC).", "r²SCAN single point with a search for lower states in our DFT code (208 atoms): 113 s on 16 vCPUs (AMD EPYC).", "r²SCAN rough single points on the proposed forms in our DFT code, 3 runs (207 atoms): 99 to 116 s each on 16 vCPUs (AMD EPYC 9755).", "r²SCAN relaxation in our DFT code, 39 runs (207 to 208 atoms): 11 to 29 s each on one H100.", "relaxations with a learned potential, and not DFT, 12 runs (207 atoms): 3 to 15 s each on one shared H100.", "r²SCAN single point with a search for lower states in our DFT code, 6 runs (207 atoms): 11 to 25 s each on one H100.", "HSE06 relaxation in our DFT code (208 atoms): 292 s on 16 vCPUs (AMD EPYC).", "HSE06 single point with a search for lower states in our DFT code (208 atoms): 31 s on one H200.", "HSE06 relaxation in our DFT code, 16 runs (207 to 415 atoms): 16 to 85 s each on one H100.", "HSE06 single point with a search for lower states in our DFT code, 12 runs (207 atoms): 35 to 46 s each on one H100.", "HISS single point with a search for lower states in our DFT code, 6 runs (207 to 208 atoms): 47 to 68 s each on one H100.", "TASK single point with a search for lower states in our DFT code, 5 runs (207 atoms): 11 to 15 s each on one H100.", "TASK single point with a search for lower states in our DFT code (208 atoms): 99 s on 16 vCPUs (AMD EPYC).", "HSE06 relaxation in our DFT code (416 atoms): 37 s on one H200."]}